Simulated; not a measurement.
{"material": "TiN(001) on Ti-ended CaTiO₃(010) (orthorhombic perovskite structure)", "family": "metal films on oxides and halides", "design": {"metal": "TiN(001)", "substrate": "CaTiO3(010):Ti"}, "interface": "TiN(001) on Ti-ended CaTiO₃(010) (orthorhombic perovskite structure)", "metal_structure": "rock salt", "model": "A clean film on a clean face, at 0 K. It is strained to a common cell with at least six of its atoms to a layer, and never to a smaller one or a multiple of that, even where the two lattices match, so it usually meets the face at many different sites. The work of adhesion is the work to part them, or twice the metal's surface energy if that is less. The contact angle follows from it by the Young–Dupré equation.", "method": "r²SCAN+rVV10 with PAW at 450 eV, in the DFT code. The learned potential PET-MAD searched for the face's reconstruction and the film's placing, and DFT relaxed the lowest that it found, with the ceramic's lower half held and the film's outer layers rigid. There is no dipole correction. Each material's crystal and surface energy, and an insulator's band edges, were calculated once beforehand, and aren't among this design's timed runs.", "check_against_measurements": {"summary": "The work of adhesion was compared with published wetting, mostly read at second hand (Harding 1970, Ogino 1973, Li 1992, Gladkikh 2015, and others). Nearly all is of liquid drops, whose works were divided by 0.78, the median ratio of the liquids' measured tensions to the calculated surface energies. On 46 pairs, changes were 0.73 J/m² off, against 0.84 for predicting none, but changes of substrate alone were no better than predicting none, and Fe, Co and Ni on silica came out about 1 J/m² too low. So the least change is supported only for a change of metal. A single contact angle, fitted to all pairs, does better, at 0.60. Pairs that reacted in the laboratory were left out, though some are allowed here, such as Ti on MgO. The angle was not scored, and the height and the barrier are unchecked. Three pairs that were found later, on Y₂O₃ and BaTiO₃, were missed by 0.4 to 0.6 J/m², and leave those figures nearly as they are. Only 16 of the listed crystals were compared, so the rest are unchecked, as are films of Sb, Bi and compounds.", "properties": {"work of adhesion": {"bar": "missed, with an error in a change of 0.73 J/m² where at most 0.45 was allowed, and 73% of signs right where 80% were needed", "least_change_taken_as_resolved": "0.8 J/m²"}}, "failed": {"a work of adhesion's change between two substrates": "an error in a change of 0.68 J/m², against a bar of 0.45 and 0.60 for predicting no change"}}, "warnings": ["This face's ending names its highest atoms, or an ionic crystal's highest cation, which needn't make up its whole outer plane.", "A barrier below about 1 eV may be no barrier at all, since r²SCAN's Fermi level stops near its own conduction edge, which lies up to 0.8 eV below HSE06's.", "There is no Hubbard U, and no spin unless the metal is a magnet, so electrons that pass to the oxide's cations are poorly described.", "The film is perfectly ordered, and none of its elements is let gather at a face. Its contact angle is only formal."], "work_of_adhesion_J_per_m2": 1.37, "work_to_part_J_per_m2": 1.37, "work_to_part_before_sides_relax_J_per_m2": 3.33, "work_to_part_by_PET_MAD_J_per_m2": 0.84, "given_back_as_sides_relax_J_per_m2": {"film": 0.34, "ceramic": 1.62}, "contact_angle_degrees": 103, "metal_surface_energy_J_per_m2": 1.78, "ceramic_surface_energy_mean_of_both_faces_J_per_m2": 1.47, "first_layer_above_highest_ceramic_atom_angstrom": 1.86, "first_layer_to_nearest_ceramic_atom": {"N–Ca": {"least_angstrom": 3.64, "mean_angstrom": 4.66, "film_atoms": 13, "film_atoms_near_the_least": 1, "near_means_within_angstrom": 0.35}, "N–O": {"least_angstrom": 2.62, "mean_angstrom": 2.78, "film_atoms": 13, "film_atoms_near_the_least": 10, "near_means_within_angstrom": 0.35}, "N–Ti": {"least_angstrom": 2.13, "mean_angstrom": 2.78, "film_atoms": 13, "film_atoms_near_the_least": 5, "near_means_within_angstrom": 0.35}, "Ti–Ca": {"least_angstrom": 3.96, "mean_angstrom": 4.41, "film_atoms": 13, "film_atoms_near_the_least": 5, "near_means_within_angstrom": 0.35}, "Ti–O": {"least_angstrom": 1.94, "mean_angstrom": 2.07, "film_atoms": 13, "film_atoms_near_the_least": 13, "near_means_within_angstrom": 0.35}, "Ti–Ti": {"least_angstrom": 2.77, "mean_angstrom": 2.96, "film_atoms": 13, "film_atoms_near_the_least": 13, "near_means_within_angstrom": 0.35}}, "in_the_top_angstrom_of_a_cell_of_the_bare_face": "4 O and 2 Ti", "area_angstrom2": 116.3, "film_principal_strains": [0.009, -0.0066], "angle_as_laid_between_film_shortest_in_plane_bond_and_face_shortest_repeat_degrees": 11.5, "k_mesh": [3, 3, 1], "electron_barrier_with_HSE06_edges_eV": 0.17, "ceramic_HSE06_gap_on_its_mesh_eV": 3.94, "barrier_range_over_the_middle_atoms_eV": 0.73, "barrier_definition": "The bulk's HSE06 conduction edge, lined up on the electrostatic potential at the slab's middle atoms, less the slab's r²SCAN+rVV10 Fermi level. The range is the span of those atoms' line-ups. That span is between single sites of a thin, relaxed slab, and isn't the mean's error. In 173 test designs the innermost atoms alone moved the mean by at most about 0.25 eV.", "bulk_HSE06_and_r2SCAN_edges_seconds_on_16_CPUs": 83, "crystals": ["CaTiO₃ is indexed in Pnma, with a = 5.435 Å, b = 7.608 Å, c = 5.350 Å, as DFT relaxed it. It started from the Crystallography Open Database's entry 1567488, which PET-MAD relaxed first."], "structure_relaxed_by_PET_MAD": {"cell_angstrom": [[10.701, 0.0, 0.0], [0.0, 10.869, 0.0], [0.0, 0.0, 33.207]], "elements": ["Ca", "Ca", "Ca", "Ca", "Ca", "Ca", "Ca", "Ca", "O", "O", "O", "O", "O", "O", "O", "O", "O", "O", "O", "O", "O", "O", "O", "O", "Ti", "Ti", "Ti", "Ti", "Ti", "Ti", "Ti", "Ti", "O", "O", "O", "O", "O", "O", "O", "O", "Ca", "Ca", "Ca", "Ca", "Ca", "Ca", "Ca", "Ca", "O", "O", "O", "O", "O", "O", "O", "O", "O", "O", "O", "O", "O", "O", "O", "O", "Ti", "Ti", "Ti", "Ti", "Ti", "Ti", "Ti", "Ti", "O", "O", "O", "O", "O", "O", "O", "O", "Ca", "Ca", "Ca", "Ca", "Ca", "Ca", "Ca", "Ca", "O", "O", "O", "O", "O", "O", "O", "O", "O", "O", "O", "O", "O", "O", "O", "O", "Ti", "Ti", "Ti", "Ti", "Ti", "Ti", "Ti", "Ti", "O", "O", "O", "O", "O", "O", "O", "O", "Ca", "Ca", "Ca", "Ca", "Ca", "Ca", "Ca", "Ca", "O", "O", "O", "O", "O", "O", "O", "O", "O", "O", "O", "O", "O", "O", "O", "O", "Ti", "Ti", "Ti", "Ti", "Ti", "Ti", "Ti", "Ti", "O", "O", "O", "O", "O", "O", "O", "O", "Ti", "Ti", "Ti", "Ti", "Ti", "Ti", "Ti", "Ti", "Ti", "Ti", "Ti", "Ti", "Ti", "N", "N", "N", "N", "N", "N", "N", "N", "N", "N", "N", "N", "N", "Ti", "Ti", "Ti", "Ti", "Ti", "Ti", "Ti", "Ti", "Ti", "Ti", "Ti", "Ti", "Ti", "N", "N", "N", "N", "N", "N", "N", "N", "N", "N", "N", "N", "N", "Ti", "Ti", "Ti", "Ti", "Ti", "Ti", "Ti", "Ti", "Ti", "Ti", "Ti", "Ti", "Ti", "N", "N", "N", "N", "N", "N", "N", "N", "N", "N", "N", "N", "N", "Ti", "Ti", "Ti", "Ti", "Ti", "Ti", "Ti", "Ti", "Ti", "Ti", "Ti", "Ti", "Ti", "N", "N", "N", "N", "N", "N", "N", "N", "N", "N", "N", "N", "N"], "positions_angstrom": [[2.761, 0.269, 5.69], [2.761, 5.704, 5.69], [8.112, 0.269, 5.69], [8.112, 5.704, 5.69], [10.617, 2.986, 5.691], [10.617, 8.421, 5.691], [5.267, 2.986, 5.691], [5.267, 8.421, 5.691], [3.022, 2.584, 5.5], [3.022, 8.019, 5.5], [8.372, 2.584, 5.5], [8.372, 8.019, 5.5], [5.006, 5.302, 5.5], [5.006, 10.736, 5.5], [10.356, 5.302, 5.5], [10.356, 10.736, 5.5], [1.599, 4.331, 7.121], [1.599, 9.766, 7.121], [6.95, 4.331, 7.121], [6.95, 9.766, 7.121], [1.079, 1.613, 7.121], [1.079, 7.048, 7.121], [6.429, 1.613, 7.121], [6.429, 7.048, 7.121], [2.675, 2.772, 7.351], [2.675, 8.206, 7.351], [8.026, 2.772, 7.351], [8.026, 8.206, 7.351], [0.002, 0.054, 7.351], [0.002, 5.489, 7.351], [5.352, 0.054, 7.351], [5.352, 5.489, 7.351], [3.757, 1.084, 7.67], [3.757, 6.518, 7.67], [9.107, 1.084, 7.67], [9.107, 6.518, 7.67], [4.271, 3.801, 7.67], [4.271, 9.235, 7.67], [9.622, 3.801, 7.67], [9.622, 9.235, 7.67], [2.71, 5.206, 9.345], [2.71, 10.64, 9.345], [8.061, 5.206, 9.345], [8.061, 10.64, 9.345], [5.316, 2.488, 9.345], [5.316, 7.923, 9.345], [10.667, 2.488, 9.345], [10.667, 7.923, 9.345], [2.278, 2.814, 9.313], [2.278, 8.249, 9.313], [7.628, 2.814, 9.313], [7.628, 8.249, 9.313], [0.398, 0.097, 9.313], [0.398, 5.531, 9.313], [5.749, 0.097, 9.313], [5.749, 5.531, 9.313], [4.232, 3.857, 10.911], [4.232, 9.291, 10.911], [9.583, 3.857, 10.911], [9.583, 9.291, 10.911], [3.794, 1.139, 10.911], [3.794, 6.574, 10.911], [9.144, 1.139, 10.911], [9.144, 6.574, 10.911], [0.005, 10.854, 11.201], [0.005, 5.419, 11.201], [5.355, 10.854, 11.201], [5.355, 5.419, 11.201], [2.67, 2.702, 11.201], [2.67, 8.137, 11.201], [8.021, 2.702, 11.201], [8.021, 8.137, 11.201], [1.117, 1.579, 11.523], [1.117, 7.013, 11.523], [6.468, 1.579, 11.523], [6.468, 7.013, 11.523], [1.558, 4.296, 11.523], [1.558, 9.731, 11.523], [6.908, 4.296, 11.523], [6.908, 9.731, 11.523], [2.623, 0.228, 13.117], [2.628, 5.658, 13.116], [7.982, 0.164, 13.126], [7.97, 5.67, 13.077], [0.022, 2.887, 13.104], [0.045, 8.397, 13.142], [5.433, 2.897, 13.13], [5.385, 8.351, 13.146], [3.081, 2.617, 13.199], [3.061, 8.06, 13.183], [8.371, 2.552, 13.18], [8.377, 8.141, 13.144], [4.97, 5.305, 13.156], [4.989, 10.775, 13.222], [10.35, 5.266, 13.127], [10.321, 10.811, 13.186], [1.574, 4.198, 15.078], [1.499, 9.692, 14.748], [6.982, 4.275, 14.778], [6.885, 9.698, 14.887], [1.127, 1.601, 14.791], [1.199, 6.867, 14.783], [6.456, 1.57, 15.08], [6.496, 6.944, 14.827], [2.806, 2.709, 15.061], [2.664, 8.289, 15.023], [8.071, 2.73, 15.032], [8.015, 8.2, 14.984], [10.697, 0.132, 15.042], [10.605, 5.478, 14.939], [5.207, -0.003, 15.107], [5.314, 5.372, 14.988], [3.683, 0.968, 15.34], [3.885, 6.528, 15.317], [9.122, 1.125, 15.306], [9.155, 6.609, 15.065], [4.392, 3.728, 15.23], [4.26, 9.17, 15.397], [9.628, 3.846, 15.233], [9.526, 9.338, 15.363], [2.328, 5.675, 16.665], [2.629, 11.188, 17.839], [8.069, 5.37, 16.688], [7.917, 10.745, 16.786], [5.512, 2.64, 17.085], [5.349, 7.687, 16.9], [10.795, 2.91, 16.943], [10.404, 8.029, 16.978], [3.066, 2.629, 17.15], [1.986, 8.122, 16.973], [8.083, 2.945, 17.159], [7.724, 7.812, 17.087], [0.358, 0.572, 17.121], [-0.277, 5.719, 17.098], [5.673, -0.043, 17.131], [5.84, 5.158, 17.151], [4.203, 4.392, 19.355], [3.879, 9.26, 18.612], [10.118, 3.743, 19.263], [9.321, 9.619, 18.131], [4.688, 0.867, 19.418], [3.768, 6.619, 18.133], [8.962, 1.317, 19.241], [9.657, 7.38, 19.214], [-0.386, 10.896, 18.739], [-0.159, 5.597, 19.011], [5.399, 10.248, 18.882], [5.921, 5.182, 19.064], [2.734, 3.368, 18.808], [2.675, 7.803, 18.654], [8.313, 3.112, 19.072], [7.871, 7.922, 19.002], [2.06, 1.85, 19.462], [1.393, 6.603, 19.365], [6.445, 3.167, 19.29], [6.094, 7.104, 19.209], [1.436, 4.376, 18.22], [1.102, 10.115, 19.391], [7.99, 5.231, 19.106], [7.137, 9.646, 19.303], [19.649, 12.086, 21.37], [13.02, 12.914, 21.416], [10.594, 14.563, 21.356], [17.11, 13.776, 21.372], [14.688, 15.486, 21.376], [12.29, 17.174, 21.378], [9.831, 18.808, 21.331], [18.826, 16.303, 21.326], [16.353, 18.072, 21.329], [13.921, 19.708, 21.561], [11.493, 10.397, 21.394], [18.014, 20.563, 21.374], [15.495, 11.385, 21.447], [17.576, 11.744, 21.384], [10.979, 12.499, 21.41], [19.185, 14.187, 21.296], [15.083, 13.413, 21.458], [12.654, 15.028, 21.268], [10.208, 16.664, 21.26], [18.46, 18.436, 21.24], [16.76, 15.944, 21.276], [14.317, 17.635, 21.283], [11.881, 19.235, 21.438], [9.41, 10.032, 21.263], [15.935, 20.156, 21.287], [13.495, 10.87, 21.472], [9.362, 10.029, 23.441], [13.472, 10.899, 23.541], [10.983, 12.549, 23.496], [17.606, 11.715, 23.488], [15.116, 13.415, 23.517], [12.644, 15.068, 23.447], [10.184, 16.709, 23.426], [19.229, 14.228, 23.447], [16.772, 15.936, 23.436], [14.32, 17.559, 23.453], [11.816, 19.211, 23.505], [18.434, 18.41, 23.414], [15.991, 20.082, 23.469], [19.647, 12.128, 23.467], [13.052, 12.972, 23.497], [10.588, 14.63, 23.447], [17.176, 13.822, 23.461], [14.714, 15.488, 23.471], [12.25, 17.143, 23.468], [9.78, 18.804, 23.436], [18.831, 16.315, 23.429], [16.375, 18.004, 23.436], [13.906, 19.662, 23.513], [11.424, 10.447, 23.484], [18.022, 20.498, 23.465], [15.539, 11.312, 23.505], [19.655, 12.137, 25.594], [13.07, 12.973, 25.594], [10.6, 14.645, 25.594], [17.186, 13.809, 25.594], [14.716, 15.481, 25.594], [12.247, 17.153, 25.594], [9.777, 18.825, 25.594], [18.832, 16.317, 25.594], [16.362, 17.989, 25.594], [13.893, 19.662, 25.594], [11.424, 10.464, 25.594], [18.009, 20.498, 25.594], [15.539, 11.3, 25.594], [17.597, 11.718, 25.594], [11.012, 12.555, 25.594], [19.244, 14.227, 25.594], [15.128, 13.391, 25.594], [12.658, 15.063, 25.594], [10.189, 16.735, 25.594], [18.42, 18.407, 25.594], [16.774, 15.899, 25.594], [14.305, 17.571, 25.594], [11.835, 19.244, 25.594], [9.366, 10.046, 25.594], [15.951, 20.08, 25.594], [13.482, 10.882, 25.594], [9.366, 10.046, 27.707], [13.482, 10.882, 27.707], [11.012, 12.555, 27.707], [17.597, 11.718, 27.707], [15.128, 13.391, 27.707], [12.658, 15.063, 27.707], [10.189, 16.735, 27.707], [19.244, 14.227, 27.707], [16.774, 15.899, 27.707], [14.305, 17.571, 27.707], [11.835, 19.244, 27.707], [18.42, 18.407, 27.707], [15.951, 20.08, 27.707], [19.655, 12.137, 27.707], [13.07, 12.973, 27.707], [10.6, 14.645, 27.707], [17.186, 13.809, 27.707], [14.716, 15.481, 27.707], [12.247, 17.153, 27.707], [9.777, 18.825, 27.707], [18.832, 16.317, 27.707], [16.362, 17.989, 27.707], [13.893, 19.662, 27.707], [11.424, 10.464, 27.707], [18.009, 20.498, 27.707], [15.539, 11.3, 27.707]]}, "structure_relaxed_by_DFT": {"cell_angstrom": [[10.701, 0.0, 0.0], [0.0, 10.869, 0.0], [0.0, 0.0, 33.207]], "elements": ["Ca", "Ca", "Ca", "Ca", "Ca", "Ca", "Ca", "Ca", "O", "O", "O", "O", "O", "O", "O", "O", "O", "O", "O", "O", "O", "O", "O", "O", "Ti", "Ti", "Ti", "Ti", "Ti", "Ti", "Ti", "Ti", "O", "O", "O", "O", "O", "O", "O", "O", "Ca", "Ca", "Ca", "Ca", "Ca", "Ca", "Ca", "Ca", "O", "O", "O", "O", "O", "O", "O", "O", "O", "O", "O", "O", "O", "O", "O", "O", "Ti", "Ti", "Ti", "Ti", "Ti", "Ti", "Ti", "Ti", "O", "O", "O", "O", "O", "O", "O", "O", "Ca", "Ca", "Ca", "Ca", "Ca", "Ca", "Ca", "Ca", "O", "O", "O", "O", "O", "O", "O", "O", "O", "O", "O", "O", "O", "O", "O", "O", "Ti", "Ti", "Ti", "Ti", "Ti", "Ti", "Ti", "Ti", "O", "O", "O", "O", "O", "O", "O", "O", "Ca", "Ca", "Ca", "Ca", "Ca", "Ca", "Ca", "Ca", "O", "O", "O", "O", "O", "O", "O", "O", "O", "O", "O", "O", "O", "O", "O", "O", "Ti", "Ti", "Ti", "Ti", "Ti", "Ti", "Ti", "Ti", "O", "O", "O", "O", "O", "O", "O", "O", "Ti", "Ti", "Ti", "Ti", "Ti", "Ti", "Ti", "Ti", "Ti", "Ti", "Ti", "Ti", "Ti", "N", "N", "N", "N", "N", "N", "N", "N", "N", "N", "N", "N", "N", "Ti", "Ti", "Ti", "Ti", "Ti", "Ti", "Ti", "Ti", "Ti", "Ti", "Ti", "Ti", "Ti", "N", "N", "N", "N", "N", "N", "N", "N", "N", "N", "N", "N", "N", "Ti", "Ti", "Ti", "Ti", "Ti", "Ti", "Ti", "Ti", "Ti", "Ti", "Ti", "Ti", "Ti", "N", "N", "N", "N", "N", "N", "N", "N", "N", "N", "N", "N", "N", "Ti", "Ti", "Ti", "Ti", "Ti", "Ti", "Ti", "Ti", "Ti", "Ti", "Ti", "Ti", "Ti", "N", "N", "N", "N", "N", "N", "N", "N", "N", "N", "N", "N", "N"], "positions_angstrom": [[2.761, 0.269, 5.69], [2.761, 5.704, 5.69], [8.112, 0.269, 5.69], [8.112, 5.704, 5.69], [10.617, 2.986, 5.691], [10.617, 8.421, 5.691], [5.267, 2.986, 5.691], [5.267, 8.421, 5.691], [3.022, 2.584, 5.5], [3.022, 8.019, 5.5], [8.372, 2.584, 5.5], [8.372, 8.019, 5.5], [5.006, 5.302, 5.5], [5.006, 10.736, 5.5], [10.356, 5.302, 5.5], [10.356, 10.736, 5.5], [1.599, 4.331, 7.121], [1.599, 9.766, 7.121], [6.95, 4.331, 7.121], [6.95, 9.766, 7.121], [1.079, 1.613, 7.121], [1.079, 7.048, 7.121], [6.429, 1.613, 7.121], [6.429, 7.048, 7.121], [2.675, 2.772, 7.351], [2.675, 8.206, 7.351], [8.026, 2.772, 7.351], [8.026, 8.206, 7.351], [0.002, 0.054, 7.351], [0.002, 5.489, 7.351], [5.352, 0.054, 7.351], [5.352, 5.489, 7.351], [3.757, 1.084, 7.67], [3.757, 6.518, 7.67], [9.107, 1.084, 7.67], [9.107, 6.518, 7.67], [4.271, 3.801, 7.67], [4.271, 9.235, 7.67], [9.622, 3.801, 7.67], [9.622, 9.235, 7.67], [2.71, 5.206, 9.345], [2.71, 10.64, 9.345], [8.061, 5.206, 9.345], [8.061, 10.64, 9.345], [5.316, 2.488, 9.345], [5.316, 7.923, 9.345], [10.667, 2.488, 9.345], [10.667, 7.923, 9.345], [2.278, 2.814, 9.313], [2.278, 8.249, 9.313], [7.628, 2.814, 9.313], [7.628, 8.249, 9.313], [0.398, 0.097, 9.313], [0.398, 5.531, 9.313], [5.749, 0.097, 9.313], [5.749, 5.531, 9.313], [4.232, 3.857, 10.911], [4.232, 9.291, 10.911], [9.583, 3.857, 10.911], [9.583, 9.291, 10.911], [3.794, 1.139, 10.911], [3.794, 6.574, 10.911], [9.144, 1.139, 10.911], [9.144, 6.574, 10.911], [0.005, 10.854, 11.201], [0.005, 5.419, 11.201], [5.355, 10.854, 11.201], [5.355, 5.419, 11.201], [2.67, 2.702, 11.201], [2.67, 8.137, 11.201], [8.021, 2.702, 11.201], [8.021, 8.137, 11.201], [1.117, 1.579, 11.523], [1.117, 7.013, 11.523], [6.468, 1.579, 11.523], [6.468, 7.013, 11.523], [1.558, 4.296, 11.523], [1.558, 9.731, 11.523], [6.908, 4.296, 11.523], [6.908, 9.731, 11.523], [2.632, 0.247, 13.105], [2.648, 5.656, 13.118], [7.977, 0.144, 13.14], [7.962, 5.677, 13.087], [-0.015, 2.884, 13.083], [0.039, 8.419, 13.128], [5.465, 2.914, 13.14], [5.369, 8.344, 13.142], [3.121, 2.615, 13.173], [3.03, 8.039, 13.122], [8.32, 2.512, 13.192], [8.389, 8.149, 13.102], [4.987, 5.315, 13.122], [5.018, 10.839, 13.223], [10.362, 5.278, 13.107], [10.299, 10.859, 13.148], [1.585, 4.207, 15.077], [1.497, 9.726, 14.648], [6.968, 4.227, 14.774], [6.888, 9.687, 14.867], [1.131, 1.627, 14.699], [1.203, 6.888, 14.809], [6.431, 1.497, 15.327], [6.529, 6.933, 14.77], [2.813, 2.693, 15.038], [2.628, 8.313, 14.972], [8.094, 2.707, 15.086], [8.058, 8.223, 14.96], [10.709, 0.16, 15.022], [10.624, 5.478, 14.933], [5.183, -0.04, 15.13], [5.331, 5.394, 14.989], [3.647, 0.936, 15.377], [3.883, 6.544, 15.245], [9.091, 1.071, 15.355], [9.16, 6.597, 15.013], [4.387, 3.747, 15.185], [4.258, 9.127, 15.195], [9.645, 3.822, 15.17], [9.587, 9.311, 15.248], [2.437, 5.651, 16.644], [2.743, 11.215, 17.793], [8.07, 5.418, 16.642], [7.74, 10.724, 16.867], [5.534, 2.874, 17.061], [5.433, 7.782, 16.747], [10.832, 3.006, 16.92], [10.405, 8.047, 16.908], [3.129, 2.699, 17.13], [1.98, 8.372, 16.919], [8.125, 3.049, 17.141], [7.804, 7.86, 17.031], [0.5, 0.695, 17.04], [-0.265, 5.717, 17.055], [5.458, -0.652, 17.176], [5.845, 5.257, 17.08], [4.215, 4.529, 19.228], [3.562, 9.313, 19.217], [10.156, 3.798, 19.206], [9.405, 9.745, 17.964], [4.862, 0.794, 19.302], [3.807, 6.85, 18.0], [8.99, 1.385, 19.168], [9.726, 7.494, 19.148], [-0.339, 11.027, 18.592], [-0.174, 5.664, 18.985], [5.344, 9.989, 19.06], [5.958, 5.296, 19.076], [2.775, 3.423, 18.783], [2.595, 7.896, 18.575], [8.355, 3.185, 19.045], [7.904, 7.948, 18.976], [2.143, 1.867, 19.412], [1.425, 6.641, 19.274], [6.476, 3.269, 19.235], [6.074, 7.267, 19.132], [1.474, 4.414, 18.199], [1.076, 10.231, 19.349], [8.057, 5.386, 19.05], [7.222, 9.711, 19.223], [19.708, 12.177, 21.259], [13.082, 12.978, 21.322], [10.662, 14.648, 21.257], [17.166, 13.865, 21.262], [14.737, 15.548, 21.259], [12.343, 17.261, 21.266], [9.889, 18.914, 21.221], [18.871, 16.385, 21.206], [16.384, 18.133, 21.22], [13.977, 19.83, 21.337], [11.514, 10.497, 21.272], [18.1, 20.652, 21.281], [15.572, 11.501, 21.335], [17.643, 11.837, 21.344], [11.032, 12.59, 21.355], [19.231, 14.28, 21.226], [15.133, 13.5, 21.348], [12.697, 15.104, 21.206], [10.258, 16.745, 21.191], [18.51, 18.522, 21.176], [16.804, 16.038, 21.193], [14.371, 17.704, 21.246], [11.926, 19.316, 21.35], [9.46, 10.113, 21.226], [16.031, 20.254, 21.219], [13.552, 10.976, 21.424], [9.424, 10.118, 23.365], [13.53, 10.972, 23.448], [11.038, 12.634, 23.413], [17.663, 11.813, 23.41], [15.176, 13.499, 23.417], [12.702, 15.151, 23.352], [10.235, 16.799, 23.312], [19.275, 14.321, 23.331], [16.826, 16.027, 23.295], [14.368, 17.664, 23.369], [11.895, 19.304, 23.399], [18.49, 18.488, 23.309], [16.032, 20.174, 23.338], [19.703, 12.216, 23.374], [13.107, 13.059, 23.407], [10.641, 14.72, 23.352], [17.226, 13.913, 23.368], [14.763, 15.581, 23.371], [12.305, 17.232, 23.364], [9.838, 18.895, 23.337], [18.884, 16.407, 23.339], [16.425, 18.098, 23.344], [13.96, 19.755, 23.389], [11.479, 10.534, 23.39], [18.076, 20.589, 23.372], [15.596, 11.402, 23.407], [19.708, 12.224, 25.499], [13.123, 13.06, 25.499], [10.654, 14.732, 25.499], [17.239, 13.896, 25.499], [14.769, 15.568, 25.499], [12.3, 17.24, 25.499], [9.83, 18.913, 25.499], [18.885, 16.404, 25.499], [16.416, 18.077, 25.499], [13.946, 19.749, 25.499], [11.477, 10.552, 25.499], [18.062, 20.585, 25.499], [15.592, 11.388, 25.499], [17.65, 11.806, 25.499], [11.065, 12.642, 25.499], [19.297, 14.314, 25.499], [15.181, 13.478, 25.499], [12.712, 15.15, 25.499], [10.242, 16.822, 25.499], [18.474, 18.495, 25.499], [16.827, 15.986, 25.499], [14.358, 17.658, 25.499], [11.888, 19.331, 25.499], [9.419, 10.134, 25.499], [16.004, 20.167, 25.499], [13.535, 10.97, 25.499], [9.419, 10.134, 27.612], [13.535, 10.97, 27.612], [11.065, 12.642, 27.612], [17.65, 11.806, 27.612], [15.181, 13.478, 27.612], [12.711, 15.15, 27.612], [10.242, 16.822, 27.612], [19.297, 14.314, 27.612], [16.827, 15.986, 27.612], [14.358, 17.659, 27.612], [11.888, 19.331, 27.612], [18.474, 18.495, 27.612], [16.004, 20.167, 27.612], [19.708, 12.224, 27.612], [13.123, 13.06, 27.612], [10.654, 14.732, 27.612], [17.239, 13.896, 27.612], [14.769, 15.568, 27.612], [12.3, 17.24, 27.612], [9.83, 18.913, 27.612], [18.885, 16.404, 27.612], [16.416, 18.077, 27.612], [13.946, 19.749, 27.612], [11.477, 10.552, 27.612], [18.062, 20.585, 27.612], [15.592, 11.388, 27.612]]}, "notes_on_the_results": {"warnings": ["The ceramic's top, from which the height is taken, is at its highest O, and 0.32 Å above the bare face's. Of the atoms in its outer 1 Å, 11 of 16 O have risen by 0.13 to 0.74 Å, 5 of 8 Ti have risen by 0.25 to 0.35 Å, 3 of 16 O have sunk by 0.56 to 0.89 Å and 2 of 8 Ti have sunk by 0.13 to 0.15 Å. The rest have kept their heights within 0.1 Å."]}, "run_times": ["search of a film's placings with PET-MAD (264 atoms): 603 s on 16 vCPUs (AMD EPYC).", "r²SCAN+rVV10 relaxation of a slab (264 atoms): 1,800 s on 60 vCPUs (AMD EPYC).", "r²SCAN+rVV10 relaxation of a slab, 5 runs (104 to 160 atoms): 96 to 4,978 s each on 16 vCPUs (AMD EPYC, Intel Xeon).", "r²SCAN+rVV10 levels of a slab (264 atoms): 122 s on 60 vCPUs (AMD EPYC)."]}